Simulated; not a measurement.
{"formula": "La2NiPdGe2", "space_group": "P-6m2", "property": "electric field gradients and quadrupole couplings", "method": {"name": "r²SCAN", "program": "our DFT code", "known_error": "In our tests on 74 crystals, 83 quadrupole couplings of various elements lay typically 10% from the measured ones, and within 25% four times in five, though small ones can be far off."}, "notes": ["The gradients are for atoms at rest. Vzz is the tensor's principal value of largest size. A coupling is the size of eQVzz/h, for the isotope's tabulated quadrupole moment Q (Stone, IAEA, INDC(NDS)-0833, 2021). A site's number counts its element's sites in the structure's order.", "The gradient at Pd is what is left of large parts that cancel. In our repeats of gradients over 0.3 × 10²¹ V/m² that passed our other checks, our DFT code's and VASP's sizes differed by over a quarter at 3 of 36 sites of Pd and 12 of 55 of Pt.", "The gradient at Ni is less sure than the known error says. In our repeats of gradients over 0.3 × 10²¹ V/m² that passed our other checks, our DFT code's and VASP's sizes differed by over a quarter at 17 of 48 sites of Ni and 12 of 44 of Ir, against 4% of all others."], "caution": "Some of these results are doubtful; see the notes after them.", "structure": {"cell": {"a": 4.249, "c": 8.546}, "sites": [["La", "2g", 0, 0, 0.2431], ["Ni", "1c", "1/3", "2/3", 0], ["Pd", "1f", "2/3", "1/3", 0.5], ["Ge", "1d", "1/3", "2/3", 0.5], ["Ge", "1e", "2/3", "1/3", 0]], "relaxed_in": "r²SCAN", "starting_structure": "a calculated one from the Open Quantum Materials Database"}, "values": {"sites": {"La": {"Vzz_1e21_V_per_m2": -7.39, "asymmetry": 0.0, "Vzz_axis": "along c", "isotope": "139La", "quadrupole_coupling_size_MHz": 36.8, "highest_NQR_line_MHz": 7.89}, "Ni": {"Vzz_1e21_V_per_m2": 3.22, "asymmetry": 0.0, "isotope": "61Ni", "quadrupole_coupling_size_MHz": 12.6, "highest_NQR_line_MHz": 6.3}, "Pd": {"Vzz_1e21_V_per_m2": 10.1, "asymmetry": 0.0, "isotope": "105Pd", "quadrupole_coupling_size_MHz": 161, "highest_NQR_line_MHz": 48.3}, "Ge1": {"Vzz_1e21_V_per_m2": -1.28, "asymmetry": 0.0, "isotope": "73Ge", "quadrupole_coupling_size_MHz": 6.05, "highest_NQR_line_MHz": 1.01}, "Ge2": {"Vzz_1e21_V_per_m2": -0.75, "asymmetry": 0.0, "isotope": "73Ge", "quadrupole_coupling_size_MHz": 3.54, "highest_NQR_line_MHz": 0.589}}}, "ground_state": {"method": "r²SCAN", "program": "our DFT code", "energy_above_hull_meV_per_atom": 34, "magnetic_order": "none"}, "notes_on_the_results": {"notes": ["At Ni, Pd, Ge1 and Ge2, a coarser mesh of k-points may change the gradient by up to a quarter, or by 0.04 × 10²¹ V/m² where it is small."]}, "run_times": {"this_property": ["Our DFT code, r²SCAN single point with electric field gradients (6 atoms, 3,610 k-points): 21 s on 16 vCPUs (AMD EPYC).", "Our DFT code, r²SCAN single point with electric field gradients (6 atoms, 1,800 k-points): 27 s on 4 vCPUs (AMD EPYC).", "Together these used 7.4 vCPU-minutes."]}}